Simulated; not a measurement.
{"material": "SrZrO₃/Sr₀.₅Pb₀.₅ZrO₃ on Sr₀.₅Pb₀.₅ZrO₃(001)", "family": "junctions of perovskite oxides", "design": {"substrate": "Sr0.5Pb0.5ZrO3", "face": "001", "first": "SrZrO3", "second": "Sr0.5Pb0.5ZrO3"}, "junction": "SrZrO₃/Sr₀.₅Pb₀.₅ZrO₃ on Sr₀.₅Pb₀.₅ZrO₃(001)", "structure": "perovskite", "substrate": "Sr₀.₅Pb₀.₅ZrO₃", "face": "(001)", "method": {"program": "dft", "version": "0.2.0 for most permittivities and relaxations of superlattices", "settings": "PAW at 520 eV. Each layer is relaxed in r²SCAN as a strained bulk crystal. Its band edges are those of a dielectric-dependent hybrid, which is PBE0 with its share of exact exchange set once to the inverse of the layer's electronic permittivity in r²SCAN. r²SCAN adds the shifts from a finer k-mesh and from spin–orbit coupling. The potentials at the atoms of an r²SCAN superlattice line up the two layers, whose middles are held while the interfaces relax, and the barriers are the mean of its two interfaces'."}, "check_against_measurements": {"summary": "The barrier for holes was compared with five measured junctions (Schafranek et al., 2011; Treske et al., 2015; Baniecki et al., 2017; Kim et al., 2019; Hoffmann et al., 2026), which are too few for a verdict. Two of the five are photoemission values that their authors think 0.3 and 0.4 eV too small, and two more junctions were left out since laboratories disagree. Its mean error was 0.58 eV in a value, more than the measured values' mean size of 0.34 eV, and 0.43 eV in a change between two junctions, which beats predicting no change (0.73 eV) only through one of the five. Two barriers calculated as 1.1 eV were measured as 0.16 and 0.30 eV, and one calculated as −0.54 eV as 0.15 eV. HSE06, which hadn't been chosen beforehand, did better on the same five, with 0.37 eV in a value and 0.16 eV in a change. The barrier for electrons did worse than predicting no change, with a mean error of 1.2 eV on six junctions, whose values were derived from valence offsets and gaps, or from tunnelling fits that their authors call underestimates (Kim et al., 2017 and 2019; Cho et al., 2021). Alloys and the gaps are unchecked.", "properties": {"barrier for holes": {"bar": "missed, with too few cases, an error in a change of 0.43 eV, against a bar of 0.35 and 0.73 for predicting no change, and an error in a value of 0.58 eV, against a bar of 0.17", "least_change_taken_as_resolved": "0.75 eV"}}, "failed": {"barrier for electrons": "an error in a change of 0.83 eV, against a bar of 0.13 and 0.27 for predicting no change"}}, "warnings": "An alloy is one small ordered cell, the interfaces are undoped, and the atoms don't vibrate. Whether a layer could be grown, or would relax its strain, separate or take another structure, is untested. Each bulk layer keeps a centre of inversion, so a ferroelectric is calculated unpolarised. The superlattice's free planes can polarise. In five junctions with a titanate, barring their moves in the plane changed the r²SCAN line-up by up to 0.05 eV. Relaxed in the DFT code's r²SCAN, eleven alloys' lattice constants lay from 0.1% below to 0.8% above the interpolated ones, so an alloy's strains can be out by that much. Two B cations in equal amounts are in rock-salt order, whose gap may be far from a random alloy's. The layers share an AO plane at one interface and a BO₂ plane at the other, and the barriers are the mean of the two. Those planes leave no charge even where the cations' valences differ, so any electron gas is left out.", "definitions": "The barrier for electrons is the second layer's conduction edge less the first's, and that for holes is the first's valence edge less the second's. Of the four methods, the last is the result, and the only one that the check against measurements speaks of. The substrate only sets the lattice in the plane. Strain is positive under tension, against a lattice that in an alloy is interpolated linearly between calculated ones.", "barriers_from_the_first_layer_into_the_second_eV": {"r²SCAN": {"electrons": -0.086, "holes": -0.765}, "HSE06": {"electrons": -0.084, "holes": -1.043}, "dielectric-dependent hybrid": {"electrons": -0.212, "holes": -1.224}, "that hybrid with spin–orbit coupling": {"electrons": -0.38, "holes": -1.231}}, "calculated_alignment": "straddling (type I)", "layers": [{"material": "SrZrO₃", "is_an_ordered_model_of_an_alloy": false, "strains_along_the_cell_vectors_in_the_plane_percent": [0.29, 0.29], "principal_strains_in_the_plane_percent": [0.29, 0.29], "strain_along_the_growth_percent": -0.3, "mean_bonds_A": {"Zr–O": 2.102}, "mean_B_O_B_angles_degrees": {"in the plane": 156.6, "across the plane": 155.2}, "electronic_permittivity_r2scan": 4.25, "share_of_exact_exchange": 0.236, "orbitals_of_the_edges_r2scan": {"valence": {"O 2p": 0.988}, "conduction": {"O 2p": 0.023, "Zr 4d": 0.977}}, "gap_eV": {"r²SCAN": 4.279, "HSE06": 5.298, "dielectric-dependent hybrid": 5.928, "that hybrid with spin–orbit coupling": 5.921}, "structure_before_relaxing_A": {"symbols": ["O", "O", "O", "O", "O", "O", "O", "O", "O", "O", "O", "O", "Zr", "Zr", "Zr", "Zr", "Sr", "Sr", "Sr", "Sr"], "cell": [[5.829, 0.0, 0.0], [0.0, 5.829, 0.0], [0.0, 0.0, 8.205608]], "positions": [[1.311525, 1.602975, -0.205125], [4.226025, 1.311525, 0.205125], [1.602975, 4.517475, -0.205125], [4.517475, 4.226025, 0.205125], [0.291471, 0.0, 2.051402], [2.623029, 2.9145, 2.051402], [1.311525, 1.602975, 4.307929], [4.226025, 1.311525, 3.897678], [1.602975, 4.517475, 4.307929], [4.517475, 4.226025, 3.897678], [-0.291471, 0.0, 6.154206], [3.205971, 2.9145, 6.154206], [0.0, 0.0, 0.0], [2.9145, 2.9145, 0.0], [0.0, 0.0, 4.102804], [2.9145, 2.9145, 4.102804], [2.9145, 0.0, 2.051402], [0.0, 2.9145, 2.051402], [2.9145, 0.0, 6.154206], [0.0, 2.9145, 6.154206]]}, "structure_after_relaxing_A": {"symbols": ["O", "O", "O", "O", "O", "O", "O", "O", "O", "O", "O", "O", "Zr", "Zr", "Zr", "Zr", "Sr", "Sr", "Sr", "Sr"], "cell": [[5.829, 0.0, 0.0], [0.0, 5.829, 0.0], [0.0, 0.0, 8.195713]], "positions": [[1.261096, 1.654617, 7.871395], [4.175596, 1.259883, 0.324318], [1.653404, 4.569117, 7.871395], [4.567904, 4.174383, 0.324318], [0.438835, 0.10546, 2.048928], [2.475665, 3.01996, 2.048928], [1.261096, 1.654617, 4.422174], [4.175596, 1.259883, 3.773539], [1.653404, 4.569117, 4.422174], [4.567904, 4.174383, 3.773539], [5.390165, -0.10546, 6.146784], [3.353335, 2.80904, 6.146784], [0.0, 0.0, -0.0], [2.9145, 2.9145, -0.0], [0.0, -0.0, 4.097856], [2.9145, 2.9145, 4.097856], [2.951044, -0.167774, 2.048928], [-0.036544, 2.746726, 2.048928], [2.877956, 0.167774, 6.146784], [0.036544, 3.082274, 6.146784]]}}, {"material": "Sr₀.₅Pb₀.₅ZrO₃", "is_an_ordered_model_of_an_alloy": true, "strains_along_the_cell_vectors_in_the_plane_percent": [0.0, 0.0], "principal_strains_in_the_plane_percent": [-0.0, -0.0], "strain_along_the_growth_percent": -0.02, "mean_bonds_A": {"Zr–O": 2.104}, "mean_B_O_B_angles_degrees": {"in the plane": 156.7, "across the plane": 156.7}, "electronic_permittivity_r2scan": 5.03, "share_of_exact_exchange": 0.199, "orbitals_of_the_edges_r2scan": {"valence": {"O 2p": 0.769, "Pb 6s": 0.223}, "conduction": {"O 2s": 0.007, "O 2p": 0.017, "Zr 4d": 0.914, "Pb 6p": 0.059}}, "gap_eV": {"r²SCAN": 3.428, "HSE06": 4.171, "dielectric-dependent hybrid": 4.491, "that hybrid with spin–orbit coupling": 4.31}, "structure_before_relaxing_A": {"symbols": ["O", "O", "O", "O", "O", "O", "O", "O", "O", "O", "O", "O", "Zr", "Zr", "Zr", "Zr", "Sr", "Pb", "Sr", "Pb"], "cell": [[5.829, 0.0, 0.0], [0.0, 5.829, 0.0], [0.0, 0.0, 8.243]], "positions": [[1.311525, 1.602975, -0.206086], [4.226025, 1.311525, 0.206086], [1.602975, 4.517475, -0.206086], [4.517475, 4.226025, 0.206086], [0.291434, 0.0, 2.06075], [2.623066, 2.9145, 2.06075], [1.311525, 1.602975, 4.327586], [4.226025, 1.311525, 3.915414], [1.602975, 4.517475, 4.327586], [4.517475, 4.226025, 3.915414], [-0.291434, 0.0, 6.18225], [3.205934, 2.9145, 6.18225], [0.0, 0.0, 0.0], [2.9145, 2.9145, 0.0], [0.0, 0.0, 4.1215], [2.9145, 2.9145, 4.1215], [2.9145, 0.0, 2.06075], [0.0, 2.9145, 2.06075], [2.9145, 0.0, 6.18225], [0.0, 2.9145, 6.18225]]}, "structure_after_relaxing_A": {"symbols": ["O", "O", "O", "O", "O", "O", "O", "O", "O", "O", "O", "O", "Zr", "Zr", "Zr", "Zr", "Sr", "Pb", "Sr", "Pb"], "cell": [[5.829, 0.0, 0.0], [0.0, 5.829, 0.0], [0.0, 0.0, 8.241311]], "positions": [[1.281213, 1.635212, 7.886947], [4.148702, 1.237045, 0.275885], [1.680298, 4.591955, 7.965426], [4.547787, 4.193788, 0.354364], [0.420765, 0.078386, 2.060328], [2.498506, 2.981388, 2.060328], [1.281213, 1.635212, 4.47502], [4.148702, 1.237045, 3.84477], [1.680298, 4.591955, 4.396541], [4.547787, 4.193788, 3.766291], [5.408235, -0.078386, 6.180983], [3.330494, 2.847612, 6.180983], [0.0, -0.0, -0.0], [2.9145, 2.9145, -0.0], [0.0, -0.0, 4.120655], [2.9145, 2.9145, 4.120655], [2.942526, -0.152872, 2.060328], [-0.050668, 2.826402, 2.060328], [2.886474, 0.152872, 6.180983], [0.050668, 3.002598, 6.180983]]}}], "superlattice": {"thicknesses_A": {"Sr₀.₅Pb₀.₅ZrO₃": 22.7, "SrZrO₃": 26.6}, "atoms_held": [1, 3, 6, 8, 11, 14, 17, 20, 23, 26, 29, 31, 34, 36, 39, 42, 45, 48, 51, 53, 56, 59, 63, 66, 70, 73, 76, 79, 82, 85, 89, 92, 95, 98, 102, 105, 108, 111, 115, 118], "structure_before_relaxing_A": {"symbols": ["O", "O", "O", "O", "O", "O", "O", "O", "O", "O", "O", "O", "O", "O", "O", "O", "O", "O", "O", "O", "O", "O", "O", "O", "O", "O", "O", "O", "O", "O", "O", "O", "O", "Zr", "Zr", "Zr", "Zr", "Zr", "Zr", "Zr", "Zr", "Zr", "Zr", "Zr", "Sr", "Sr", "Sr", "Pb", "Pb", "Pb", "Sr", "Sr", "Pb", "Pb", "Pb", "O", "O", "O", "O", "O", "O", "O", "O", "O", "O", "O", "O", "O", "O", "O", "O", "O", "O", "O", "O", "O", "O", "O", "O", "O", "O", "O", "O", "O", "O", "O", "O", "O", "O", "O", "O", "O", "O", "O", "Zr", "Zr", "Zr", "Zr", "Zr", "Zr", "Zr", "Zr", "Zr", "Zr", "Zr", "Zr", "Zr", "Sr", "Sr", "Sr", "Sr", "Sr", "Sr", "Sr", "Sr", "Sr", "Sr", "Sr", "Sr", "Sr"], "cell": [[5.829, 0.0, 0.0], [0.0, 5.829, 0.0], [0.0, 0.0, 49.299672]], "positions": [[1.281213, 1.635212, 48.945309], [1.281213, 1.635212, 7.886947], [1.281213, 1.635212, 16.128258], [4.148702, 1.237045, 8.517196], [4.148702, 1.237045, 16.758507], [1.680298, 4.591955, 49.023788], [1.680298, 4.591955, 7.965426], [1.680298, 4.591955, 16.206737], [4.547787, 4.193788, 8.595675], [4.547787, 4.193788, 16.836986], [0.420765, 0.078386, 2.060328], [0.420765, 0.078386, 10.301639], [0.420765, 0.078386, 18.54295], [2.498506, 2.981388, 2.060328], [2.498506, 2.981388, 10.301639], [2.498506, 2.981388, 18.54295], [1.281213, 1.635212, 4.47502], [1.281213, 1.635212, 12.716331], [1.281213, 1.635212, 20.957642], [4.148702, 1.237045, 3.84477], [4.148702, 1.237045, 12.086081], [4.148702, 1.237045, 20.327392], [1.680298, 4.591955, 4.396541], [1.680298, 4.591955, 12.637852], [1.680298, 4.591955, 20.879163], [4.547787, 4.193788, 3.766291], [4.547787, 4.193788, 12.007602], [4.547787, 4.193788, 20.248913], [5.408235, 5.750614, 6.180983], [5.408235, 5.750614, 14.422294], [3.330494, 2.847612, 6.180983], [3.330494, 2.847612, 14.422294], [3.330494, 2.847612, 22.663605], [0.0, 0.0, 0.0], [0.0, 0.0, 8.241311], [0.0, 0.0, 16.482622], [2.9145, 2.9145, 8.241311], [2.9145, 2.9145, 16.482622], [0.0, 0.0, 4.120655], [0.0, 0.0, 12.361966], [0.0, 0.0, 20.603277], [2.9145, 2.9145, 4.120655], [2.9145, 2.9145, 12.361966], [2.9145, 2.9145, 20.603277], [2.942526, 5.676128, 2.060328], [2.942526, 5.676128, 10.301639], [2.942526, 5.676128, 18.54295], [5.778332, 2.826402, 2.060328], [5.778332, 2.826402, 10.301639], [5.778332, 2.826402, 18.54295], [2.886474, 0.152872, 6.180983], [2.886474, 0.152872, 14.422294], [0.050668, 3.002598, 6.180983], [0.050668, 3.002598, 14.422294], [0.050668, 3.002598, 22.663605], [1.261096, 1.654617, 24.388216], [1.261096, 1.654617, 32.583929], [1.261096, 1.654617, 40.779642], [4.175596, 1.259883, 25.036852], [4.175596, 1.259883, 33.232565], [4.175596, 1.259883, 41.428278], [4.175596, 1.259883, 0.324318], [1.653404, 4.569117, 24.388216], [1.653404, 4.569117, 32.583929], [1.653404, 4.569117, 40.779642], [4.567904, 4.174383, 25.036852], [4.567904, 4.174383, 33.232565], [4.567904, 4.174383, 41.428278], [4.567904, 4.174383, 0.324318], [0.438835, 0.10546, 26.761462], [0.438835, 0.10546, 34.957175], [0.438835, 0.10546, 43.152888], [2.475665, 3.01996, 26.761462], [2.475665, 3.01996, 34.957175], [2.475665, 3.01996, 43.152888], [1.261096, 1.654617, 29.134708], [1.261096, 1.654617, 37.330421], [1.261096, 1.654617, 45.526134], [4.175596, 1.259883, 28.486073], [4.175596, 1.259883, 36.681786], [4.175596, 1.259883, 44.877499], [1.653404, 4.569117, 29.134708], [1.653404, 4.569117, 37.330421], [1.653404, 4.569117, 45.526134], [4.567904, 4.174383, 28.486073], [4.567904, 4.174383, 36.681786], [4.567904, 4.174383, 44.877499], [5.390165, 5.72354, 22.663605], [5.390165, 5.72354, 30.859318], [5.390165, 5.72354, 39.055031], [5.390165, 5.72354, 47.250744], [3.353335, 2.80904, 30.859318], [3.353335, 2.80904, 39.055031], [3.353335, 2.80904, 47.250744], [0.0, 0.0, 24.712534], [0.0, 0.0, 32.908247], [0.0, 0.0, 41.10396], [2.9145, 2.9145, 24.712534], [2.9145, 2.9145, 32.908247], [2.9145, 2.9145, 41.10396], [2.9145, 2.9145, 0.0], [0.0, 0.0, 28.81039], [0.0, 0.0, 37.006103], [0.0, 0.0, 45.201816], [2.9145, 2.9145, 28.81039], [2.9145, 2.9145, 37.006103], [2.9145, 2.9145, 45.201816], [2.951044, 5.661226, 26.761462], [2.951044, 5.661226, 34.957175], [2.951044, 5.661226, 43.152888], [5.792456, 2.746726, 26.761462], [5.792456, 2.746726, 34.957175], [5.792456, 2.746726, 43.152888], [2.877956, 0.167774, 22.663605], [2.877956, 0.167774, 30.859318], [2.877956, 0.167774, 39.055031], [2.877956, 0.167774, 47.250744], [0.036544, 3.082274, 30.859318], [0.036544, 3.082274, 39.055031], [0.036544, 3.082274, 47.250744]]}, "structure_after_relaxing_A": {"symbols": ["O", "O", "O", "O", "O", "O", "O", "O", "O", "O", "O", "O", "O", "O", "O", "O", "O", "O", "O", "O", "O", "O", "O", "O", "O", "O", "O", "O", "O", "O", "O", "O", "O", "Zr", "Zr", "Zr", "Zr", "Zr", "Zr", "Zr", "Zr", "Zr", "Zr", "Zr", "Sr", "Sr", "Sr", "Pb", "Pb", "Pb", "Sr", "Sr", "Pb", "Pb", "Pb", "O", "O", "O", "O", "O", "O", "O", "O", "O", "O", "O", "O", "O", "O", "O", "O", "O", "O", "O", "O", "O", "O", "O", "O", "O", "O", "O", "O", "O", "O", "O", "O", "O", "O", "O", "O", "O", "O", "O", "Zr", "Zr", "Zr", "Zr", "Zr", "Zr", "Zr", "Zr", "Zr", "Zr", "Zr", "Zr", "Zr", "Sr", "Sr", "Sr", "Sr", "Sr", "Sr", "Sr", "Sr", "Sr", "Sr", "Sr", "Sr", "Sr"], "cell": [[5.829, 0.0, 0.0], [0.0, 5.829, 0.0], [0.0, 0.0, 49.299672]], "positions": [[1.276806, 1.619774, 48.938926], [1.281213, 1.635212, 7.886947], [1.274284, 1.646785, 16.131386], [4.148702, 1.237045, 8.517196], [4.162777, 1.255689, 16.764948], [1.628675, 4.537981, 48.965914], [1.680298, 4.591955, 7.965426], [1.680366, 4.601964, 16.20659], [4.547787, 4.193788, 8.595675], [4.531991, 4.216166, 16.830429], [0.400067, -0.149921, 2.058919], [0.420765, 0.078386, 10.301639], [0.427258, 0.149962, 18.538746], [2.542562, 3.022651, 2.057823], [2.498506, 2.981388, 10.301639], [2.487967, 2.976971, 18.536551], [1.309641, 1.591926, 4.455519], [1.281213, 1.635212, 12.716331], [1.292406, 1.63803, 20.919535], [4.132658, 1.213403, 3.865529], [4.148702, 1.237045, 12.086081], [4.192882, 1.289334, 20.285114], [1.64116, 4.546477, 4.431301], [1.680298, 4.591955, 12.637852], [1.695156, 4.616912, 20.855253], [4.535295, 4.19412, 3.79369], [4.547787, 4.193788, 12.007602], [4.510708, 4.247002, 20.269981], [5.40421, 5.696031, 6.181319], [5.408235, 5.750614, 14.422294], [3.338788, 2.851567, 6.184058], [3.330494, 2.847612, 14.422294], [3.285796, 2.802506, 22.659696], [-0.008621, 0.054602, -0.010061], [0.0, 0.0, 8.241311], [-0.000672, -0.015207, 16.473667], [2.9145, 2.9145, 8.241311], [2.9185, 2.920077, 16.48378], [-0.010532, 0.043227, 4.12997], [0.0, 0.0, 12.361966], [0.011552, -0.048199, 20.589197], [2.911316, 2.915285, 4.12575], [2.9145, 2.9145, 12.361966], [2.920637, 2.916721, 20.592847], [2.937464, 5.690887, 2.068105], [2.942526, 5.676128, 10.301639], [2.950732, 5.680834, 18.540909], [5.792993, 3.094435, 2.048577], [5.778332, 2.826402, 10.301639], [5.795623, 2.714935, 18.541539], [2.88057, 0.154203, 6.179947], [2.886474, 0.152872, 14.422294], [0.044265, 3.075777, 6.175472], [0.050668, 3.002598, 14.422294], [0.037442, 2.73091, 22.666121], [1.268067, 1.667012, 24.440263], [1.261096, 1.654617, 32.583929], [1.26128, 1.654718, 40.777794], [4.200986, 1.291086, 25.050248], [4.175596, 1.259883, 33.232565], [4.175452, 1.259928, 41.427114], [4.114489, 1.197244, 0.261103], [1.715874, 4.632534, 24.453848], [1.653404, 4.569117, 32.583929], [1.652928, 4.569267, 40.779671], [4.552241, 4.210185, 25.076456], [4.567904, 4.174383, 33.232565], [4.567921, 4.174994, 41.427675], [4.561164, 4.162664, 0.277487], [0.43513, 0.118942, 26.764127], [0.438835, 0.10546, 34.957175], [0.438548, 0.107924, 43.151714], [2.476291, 3.012075, 26.769862], [2.475665, 3.01996, 34.957175], [2.475962, 3.018774, 43.150537], [1.262292, 1.652776, 29.137909], [1.261096, 1.654617, 37.330421], [1.256122, 1.659579, 45.524708], [4.177611, 1.258491, 28.496248], [4.175596, 1.259883, 36.681786], [4.172466, 1.258244, 44.877608], [1.656092, 4.570005, 29.13724], [1.653404, 4.569117, 37.330421], [1.652138, 4.570784, 45.516898], [4.573091, 4.169839, 28.489148], [4.567904, 4.174383, 36.681786], [4.567717, 4.175796, 44.875988], [5.430702, 5.98485, 22.658228], [5.389868, 5.721862, 30.861034], [5.390165, 5.72354, 39.055031], [5.395569, 5.709599, 47.250642], [3.35425, 2.809489, 30.862285], [3.353335, 2.80904, 39.055031], [3.352687, 2.818018, 47.245017], [0.009891, -0.054636, 24.725963], [0.0, 0.0, 32.908247], [-0.000322, 0.000998, 41.102494], [2.927075, 2.917884, 24.728735], [2.9145, 2.9145, 32.908247], [2.914709, 2.914491, 41.102913], [2.902696, 2.911364, -0.012889], [-0.000495, -0.004432, 28.815469], [0.0, 0.0, 37.006103], [0.000947, 0.004755, 45.197747], [2.915825, 2.915226, 28.814316], [2.9145, 2.9145, 37.006103], [2.913513, 2.913981, 45.199198], [2.949027, 5.671248, 26.760649], [2.951044, 5.661226, 34.957175], [2.950619, 5.660464, 43.152108], [5.794329, 2.719591, 26.76852], [5.792456, 2.746726, 34.957175], [5.793409, 2.750449, 43.152134], [2.894202, 0.139117, 22.648445], [2.878522, 0.168828, 30.860268], [2.877956, 0.167774, 39.055031], [2.880977, 0.15801, 47.253223], [0.035901, 3.079694, 30.860229], [0.036544, 3.082274, 39.055031], [0.035398, 3.109595, 47.245398]]}}, "run_times": ["r²SCAN relaxation of a strained layer in the DFT code, 4 runs (20 atoms): 25 to 60 s each on 16 vCPUs (AMD EPYC, Intel Xeon).", "r²SCAN bands and permittivity of a strained layer in the DFT code, 2 runs (20 atoms): 75 to 84 s each on 16 vCPUs (AMD EPYC, Intel Xeon).", "r²SCAN, HSE06, dielectric-dependent hybrid and spin–orbit levels of a strained layer in the DFT code, 2 runs (20 atoms): 134 to 150 s each on 16 vCPUs (AMD EPYC).", "r²SCAN relaxation of the superlattice (120 atoms): 306 s on 16 vCPUs (Intel Xeon)."]}